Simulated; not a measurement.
{"formula": "CsRbGeF6", "space_group": "P312", "property": "effective masses", "method": {"name": "r²SCAN without spin–orbit coupling or phonons, as the bare bands' conductivity masses, averaged over each edge's carriers at 300 K", "program": "The DFT code and BoltzTraP2 26.3.1", "known_error": "We have no test on bands as narrow as its holes', whose masses depend strongly on the functional, and whose real carriers often hop as small polarons, while in our tests the electrons' masses of 12 semiconductors were 8% off HSE06's."}, "notes": ["A carrier's mass is the harmonic mean over directions.", "The distance to the next band is the least at one k-point, among the states within 0.1 eV of the edge.", "A density-of-states mass gives the effective density of states at 300 K, and can lie under the conductivity mass where a band isn't parabolic.", "Values are capped at 50 mₑ. A heavier mass is only rough, and the interpolation's noise can make it far too light.", "The remaining notes are on the crystal's structure and ground state.", "The gap of a halide in r²SCAN is typically 25 to 35% too narrow, by our tests."], "values": {"electron_mass_mₑ": 0.59, "electron_masses_by_direction_mₑ": {"in the ab plane": 0.6, "along c": 0.58}, "electron_density_of_states_mass_mₑ": 0.59, "effective_density_of_conduction_states_at_300_K_per_cm3": 1.1e+19, "conduction_bottom_at": "Γ", "distance_to_the_next_conduction_band_eV": 2.15, "hole_mass_mₑ": "over 50", "hole_masses_by_direction_mₑ": {"in the ab plane": "over 50", "along c": "over 50"}, "hole_density_of_states_mass_mₑ": 25, "effective_density_of_valence_states_at_300_K_per_cm3": 3.2e+21, "valence_top_at": "Γ", "distance_to_the_next_valence_band_eV": 0.0}, "structure": {"cell": {"a": 6.41, "c": 5.535}, "sites": [["Cs", "1a", 0, 0, 0], ["Rb", "1d", "1/3", "2/3", 0.5], ["Ge", "1f", "2/3", "1/3", 0.5], ["F", "6l", 0.4342, 0.1033, 0.6874]], "relaxed_in": "r²SCAN", "starting_structure": "a calculated one from the Alexandria database"}, "ground_state": {"method": "r²SCAN", "program": "dft", "energy_above_hull_meV_per_atom": 69, "magnetic_order": "none"}, "notes_on_the_results": {"notes": ["Holes, whose edge lies at Γ: 71 mₑ in the ab plane and 63 along c, with a harmonic mean of 68. Their density-of-states mass, with all bands and valleys, is 25.3 mₑ. At the edge's own wavevector, the next band lies 0.05 eV lower. Among the states within 0.1 eV of the edge, that vertical distance falls to zero."]}, "run_times": {"this_property": ["r²SCAN single point with band energies, 3 runs (9 atoms, 4×4×4 k-mesh): from 15 s (bands at 44 k-points) to 18 s (bands at 53 k-points) on 4 vCPUs (Intel Xeon), summing to 51 s.", "r²SCAN single point with band energies, 2 runs (9 atoms, 4×4×4 k-mesh, bands at 320 k-points): 11 to 27 s each on 16 vCPUs (Intel Xeon).", "BoltzTraP2, band interpolation and Boltzmann transport (9 atoms, 4 bands, 128 irreducible k-points): 4 s on 4 vCPUs (AMD EPYC).", "Together these used 14 vCPU-minutes."]}}